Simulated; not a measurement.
{"formula": "Pr5C2Cl9", "space_group": "P-1", "property": "effective masses", "method": {"name": "r²SCAN without spin–orbit coupling or phonons, as the bare bands' conductivity masses, averaged over each edge's carriers at 300 K", "program": "Our DFT code and BoltzTraP2 26.3.1"}, "notes": ["A carrier's mass is the harmonic mean over directions.", "The distance to the next band is the least at one k-point, among the states within 0.1 eV of the edge.", "Real 4f levels, which are left out, can lie within the gap, and then take the place of a band edge.", "Coordinates of k are in the reciprocal axes of the conventional cell.", "The remaining notes are on the crystal's structure and ground state.", "Pr is calculated as trivalent, with its 4f electrons held in the core, so their moment and levels are left out. Its PAW file is pslibrary's, regenerated with an added f projector that was set by agreement with VASP.", "The gap of a halide in r²SCAN is typically 25 to 35% too narrow, by our tests."], "caution": "Some of these results are doubtful; see the notes after them.", "values": {"electron_mass_mₑ": 1.3, "electron_masses_by_direction_mₑ": {"at 18° from c": 0.62, "at 24° from b": 1.6, "at 4° from the normal to the bc plane": 8.7}, "electron_density_of_states_mass_mₑ": 1.6, "effective_density_of_conduction_states_at_300_K_per_cm3": 5e+19, "conduction_bottom_at": "zone-boundary point k = (0.5, 0.5, 0)", "distance_to_the_next_conduction_band_eV": 0.23, "hole_mass_mₑ": 7.2, "hole_masses_by_direction_mₑ": {"at 6° from c": 2.9, "at 6° from the normal to the bc plane": 22, "at 11° from b": 38}, "hole_density_of_states_mass_mₑ": 8.7, "effective_density_of_valence_states_at_300_K_per_cm3": 6.4e+20, "valence_top_at": "Γ", "distance_to_the_next_valence_band_eV": 0.0}, "structure": {"cell": {"a": 8.578, "b": 8.668, "c": 12.06, "alpha": 84.41, "beta": 85.12, "gamma": 61.18}, "sites": [["Pr", "2i", 0.102, 0.2033, 0.5029], ["Pr", "2i", 0.1334, 0.7697, 0.7694], ["Pr", "2i", 0.2036, 0.1858, 0.9966], ["Pr", "2i", 0.2273, 0.429, 0.243], ["Pr", "2i", 0.3943, 0.9027, 0.2812], ["C", "2i", 0.1406, 0.1997, 0.3097], ["C", "2i", 0.1697, 0.1903, 0.1908], ["Cl", "1a", 0, 0, 0], ["Cl", "1f", 0.5, 0, 0.5], ["Cl", "2i", 0.0804, 0.8414, 0.2714], ["Cl", "2i", 0.1626, 0.3655, 0.7595], ["Cl", "2i", 0.1776, 0.5516, 0.0058], ["Cl", "2i", 0.2174, 0.8303, 0.5323], ["Cl", "2i", 0.2196, 0.46, 0.4777], ["Cl", "2i", 0.4007, 0.9053, 0.7766], ["Cl", "2i", 0.4573, 0.8274, 0.0524], ["Cl", "2i", 0.489, 0.4827, 0.7306]], "relaxed_in": "r²SCAN", "starting_structure": "a measured one from the Crystallography Open Database"}, "ground_state": {"method": "r²SCAN", "program": "our DFT code", "energy_above_hull_meV_per_atom": 0, "magnetic_order_without_4f_moments": "none"}, "notes_on_the_results": {"on_the_method": {"known_error": "We have no test on bands as narrow as its holes', whose masses depend strongly on the functional, and whose real carriers often hop as small polarons."}}, "run_times": {"this_property": ["Our DFT code, r²SCAN single point with band energies, 6 runs (32 atoms, 18 k-points): from 12 s (bands at 1 k-point) to 1.7 min (bands at 320 k-points) on 16 vCPUs (AMD EPYC), summing to 6.1 min.", "BoltzTraP2, band interpolation and Boltzmann transport (32 atoms, 8 bands, 554 irreducible k-points): 4 s on 4 vCPUs (Intel Xeon).", "Together these used 98 vCPU-minutes."]}}